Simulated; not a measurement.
{"formula": "InAlSb2", "space_group": "P-4m2", "property": "point defect", "of": {"defect": "interstitial Sb"}, "method": {"name": "r²SCAN+rVV10 supercell at one k-point, searched from several starting structures in PBEsol, corrected for its size, and set against HSE06's band edges", "program": "VASP 6.6.1, with our DFT code for the band edges and the permittivity, and pydefect 0.10.1 for the correction", "known_error": "This sort of defect wasn't checked systematically, but donors' levels deeper than 0.1 eV were 0.4 eV from measured ones on average, and anion vacancies' 0.6 eV; formation energies were 0.5 eV off for Schottky and Frenkel pairs, nearly all in halides, and a like calculation of neutral oxygen vacancies was 0.8 eV off."}, "notes": ["Charges from +3 to −3 were calculated, in a supercell of 48 atoms whose images lie 11.8 Å apart. There, at one mean-value k-point, away from Γ, VASP relaxed 25 defect structures with PBEsol, and then, with r²SCAN+rVV10, the best at each charge that the defect held. A relaxation stops, often at its first step in the second functional, once it is predicted to gain under 4 meV more in the first or 8 meV in the second, and that gain is counted. One that runs out of steps may have up to 50 meV left. The size correction (after Kumagai and Oba) uses a static permittivity of 13.5 to 13.8 by axis.", "The remaining notes are on the crystal's structure and ground state.", "Without spin–orbit coupling, a narrow gap in r²SCAN+rVV10 of a compound of Sb, Te, Hg or Tl can be too wide as well as too narrow.", "With spin–orbit coupling a gap in r²SCAN+rVV10 is usually too narrow, so it needn't be nearer the real one than the gap without."], "caution": "Some of these results are doubtful; see the notes after them.", "values": {"host_band_gap_eV": 1.26, "stable_charges": [3, 1, 0, -1], "further_charges_may_be_stable": true, "transition_levels": [{"charges": "+3/+1", "above_valence_band_eV": 0.01, "below_conduction_band_eV": 1.25}, {"charges": "+1/0", "above_valence_band_eV": 0.47, "below_conduction_band_eV": 0.79}, {"charges": "0/-1", "above_valence_band_eV": 0.66, "below_conduction_band_eV": 0.6}], "formation_energy_with_fermi_level_at_valence_band_top_eV": {"+3": 2.42, "+2": 2.52, "+1": 2.44, "0": 2.91, "-1": 3.58, "-2": 5.79}, "formation_energy_with_fermi_level_in_mid_gap_eV": 2.91, "growth_for_these_energies": {"favours_the_defect": "most", "chemical_potentials_from_elements_at_0_K_eV": {"Sb": 0.0}, "in_equilibrium_with": ["the phases into which the crystal would decompose, in its place", "elemental Sb"]}, "opposite_growth": {"chemical_potentials_from_elements_at_0_K_eV": {"Sb": -0.4}, "in_equilibrium_with": ["the phases into which the crystal would decompose, in its place", "elemental In", "solid InSb from the Materials Project"], "adds_to_formation_energy_eV": 0.4}, "unpaired_electrons": {"+3": 0, "+1": 0, "0": 1, "-1": 0}, "capture_of_a_carrier": {"charge_before": -1, "captures": "hole", "zero_phonon_line_eV": 0.66, "relaxation_energy_eV": 0.14, "mean_phonon_energy_meV": 21, "huang_rhys_factor": 6.6, "classical_barrier_to_nonradiative_capture_eV": 0.49, "emission_peak_if_radiative_eV": 0.52, "emission_width_at_300_K_eV": 0.21}}, "structure": {"cell": {"a": 4.476, "c": 6.34}, "sites": [["In", "1a", 0, 0, 0], ["Al", "1c", 0.5, 0.5, 0.5], ["Sb", "2g", 0, 0.5, 0.2669]], "relaxed_in": "r²SCAN+rVV10", "starting_structure": "a calculated one from the Materials Project"}, "ground_state": {"method": "r²SCAN+rVV10", "program": "our DFT code", "energy_above_hull_meV_per_atom": 8, "magnetic_order": "none"}, "notes_on_the_results": {"notes": ["Aligned by the mean electrostatic potential, HSE06's valence-band top lies 0.16 eV below r²SCAN+rVV10's, and its conduction-band bottom 0.10 eV above r²SCAN+rVV10's, whose gap is 0.99 eV with the supercell's settings. These values leave out spin–orbit coupling, which narrows the ground state's gap by 0.22 eV. Unless it is said below, a deep level stays put while those edges move, so its depth changes by that edge's shift.", "The level (+3/+1) takes more than one electron at once, but there the charge +2 lies 0.08 eV higher, so near that a negative U isn't shown.", "At a charge of −1, it has 1 Al at 2.71 Å, 2 In at 2.72 to 2.92 Å and 1 Sb at 2.90 Å, and one Sb atom has moved 1.4 Å away from it. At a charge of 0, with one unpaired electron and 58% of the atoms' spin on two Sb, it has 2 In at 2.75 to 2.94 Å, 1 Al at 2.77 Å and 1 Sb at 2.83 Å, and one Sb atom has moved 1.4 Å away from it. At a charge of +1, it has 2 Al at 2.57 to 3.02 Å and 2 Sb at 2.78 to 3.06 Å, and one Sb atom has moved 0.9 Å away from it. At a charge of +3, it has 2 Al at 2.99 Å, 2 In at 3.04 Å and 6 Sb at 3.13 to 3.21 Å.", "These energies put the crystal 6 meV per atom above its competing phases of other formulas, which is within the functional's error, so it is taken as level with them, which narrows the chemical potentials' range or fixes them.", "At a charge of −1 the defect can capture a hole from the valence-band top, which frees 0.66 eV. The atoms then move, by 3.4 amu^½ Å in mass-weighted distance, and give 0.14 eV to phonons, so the emission peaks at 0.52 eV. By the forces that set off that motion, the phonons' mean energy is 21 meV, and so the Huang–Rhys factor is 6.6. That makes the band 0.13 eV wide at half its height in the cold, and 0.21 eV at 300 K. The two states' parabolas cross 0.49 eV up, which is the classical barrier to capture without light. Any error in HSE06's gap passes into these energies. Stiff modes rule the phonons' mean energy, so the Huang–Rhys factor is a lower bound. In our tests in GaN, this method's emission peaks were 0.15 to 0.9 eV too low.", "That near the valence-band top, and at so high a charge, (+3/+1) may not lie in the gap at all, given the error of the correction for the cell's size. The search stops at a charge of +3, though the defect has more electrons to lose. So a level may be missing, and the formation energy too high where the Fermi level is low.", "With the Fermi level at the valence-band top, the formation energy is 7.36 eV at a charge of −3. By these runs that charge is never stable, and in a larger cell the defect may not keep it.", "The size correction reaches 1.7 eV, so the energy at a charge of +3 is less sure. The level (+3/+1) lies inside r²SCAN's own valence band, and would leave the gap if it moved with that edge to HSE06's. The charge 0 is stable by only 0.10 eV, which is within this method's error, so it may not be stable at all. Each charge's spin was chosen at a k-point that splits degenerate levels, and in PBEsol unless another came close there, so a higher one may be the true one. Only its likeliest places were calculated, so a lower one may have been missed. Only the nearest neighbours are listed, so longer bonds may be left out.", "The remaining notes are on the crystal's structure and ground state.", "The crystal lies 8 meV per atom above another structure of this formula, one from Alexandria in space group I-42d."]}, "run_times": {"this_property": ["Our DFT code, r²SCAN single point, 2 runs (4 atoms): 3 s (294 k-points) and 6 s (72 k-points) on 4 vCPUs.", "Our DFT code, r²SCAN single point with band energies, 3 runs (4 atoms): from 4 s (245 k-points, bands at 4 k-points) to 13 s (72 k-points, bands at 66 k-points) on 4 vCPUs (Intel Xeon), summing to 27 s.", "Our DFT code, HSE06 single point with band energies (4 atoms, 108 k-points, bands at 2 k-points): 17 s on 16 vCPUs (AMD EPYC).", "Our DFT code, r²SCAN DFPT Γ-point phonons, permittivity and Born charges with their ground state (4 atoms, 245 k-points, further k-points of its own for the field's response): 78 s on 4 vCPUs (Intel Xeon Platinum 8488C).", "pydefect, finite-size charge corrections, 30 runs: 2 to 3 s each on 4 vCPUs, summing to 62 s.", "Its runs, timed or not, include those on the perfect crystal, and any on an element, but not those behind its hull of competing phases."]}}